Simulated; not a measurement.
{"formula": "Na2FeF6", "space_group": "I4/mmm", "property": "magnetic ground state among collinear orders", "method": {"name": "r²SCAN+U (U = 2.5 eV on Fe)", "program": "dft", "known_error": "On oxides and halides with a U in our tests, it told rightly whether a magnet has a net moment or is an antiferromagnet in 158 of 184, missed measured ordered moments by 0.3 μB on average, and gave an order to 10 of 11 that really have none. Its competing phases and elements may have used any of our builds. Put on one zero, their energies agreed within 0.13 meV per atom in nine of ten, but about one magnetic run in fifty ended in another state."}, "notes": ["The moments are spins alone, and a site's is that within a sphere whose radius is about 0.4 of its atom's shortest bond.", "A label such as F2 counts that element's sites, in the structure's order.", "In our tests on five chlorides and bromides, the gap in r²SCAN with a U was up to 1.5 eV too narrow. We have tested no fluoride, whose gap may be several eV too narrow."], "caution": "Some of these results are doubtful; see the notes after them.", "values": {"magnetic_order": "ferromagnetic", "kind_of_order_is_decided_in_this_method": false, "net_moment_μB_per_formula_unit": 4.0, "magnetisation_T": 0.42, "site_moments_μB": {"Fe": 3.25, "F2": 0.09}, "list_of_orders": [{"order": "parallel spins", "energy_meV_per_magnetic_atom": 0}, {"order": "spins opposed in half of the Fe–Fe pairs at 5.31 Å, all at 5.62 Å and none at 7.06 Å", "energy_meV_per_magnetic_atom": 0.2}, {"order": "spins opposed in half of the Fe–Fe pairs at 5.31 Å, all at 5.62 Å and all at 7.06 Å", "energy_meV_per_magnetic_atom": 0.3}, {"order": "spins opposed in half of the Fe–Fe pairs at 5.31 Å, half at 5.62 Å and all at 7.06 Å", "energy_meV_per_magnetic_atom": 1.4}, {"order": "spins opposed in all of the Fe–Fe pairs at 5.31 Å, none at 5.62 Å and none at 7.06 Å", "energy_meV_per_magnetic_atom": 4.6}]}, "structure": {"cell": {"a": 5.617, "c": 7.061}, "sites": [["Na", "4d", 0, 0.5, 0.25], ["Fe", "2a", 0, 0, 0], ["F", "4e", 0, 0, 0.2477], ["F", "8h", 0.2355, 0.2355, 0]], "relaxed_in": "r²SCAN+U (U = 2.5 eV on Fe)", "starting_structure": "a calculated one from the Open Quantum Materials Database"}, "ground_state": {"method": "r²SCAN+U", "program": "dft", "energy_above_hull_meV_per_atom": 81}, "notes_on_the_results": {"notes": ["By their coarse meshes of k-points, the list's energies can be several meV off.", "Another structure of this formula, one built by analogy with a form of Li₂FeF₆, in space group C2, lies 79 meV per atom below the crystal.", "The magnetic order is undecided, since the lowest states are too close to rank with confidence. One of them has opposed spins and no net moment, and the values are for another.", "This is the lowest state found from 11 collinear starts. The list's distances and energies, per Fe, are from rougher runs with fewer k-points, on the structure relaxed from parallel spins. With the full k-points, and relaxed only where that promised a gain, the best other state lies 0.2 meV per Fe higher. The gap depends on the order: in r²SCAN+U and on the same k-points, another state, with opposed spins and no net moment, has a gap that is 0.46 eV wider. The list leaves out further states, from +2.3 up.", "The electrons with a U may settle in several states, and this is the lowest that a search found in this cell."]}}